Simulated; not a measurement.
{"formula": "Zr2Co6C", "space_group": "Fm-3m", "property": "orbital make-up of the electronic states", "method": {"name": "r²SCAN, with Löwdin's projections of the states", "program": "our DFT code", "known_error": "In our tests on 61 crystals, our DFT code and VASP agreed within 0.05 eV on a centre and 1 point on a share nine times in ten, but another choice of orbitals often changes a share by 10 to 60% of itself, and typically moves a centre by 0.1 eV, or by 0.3 for an early metal's d and 0.7 for a metal's p."}, "notes": ["Our DFT code projects the states on free atoms' orbitals, made orthogonal by Löwdin's method, and our own script averages over energy, so counts and shares are approximate.", "A shell's centre is the mean energy of the middle 80% of its filled states, over all its element's atoms, and its marks are the means around their 10% and 90% points. Its count includes its share of the bonds, so a formally empty shell has one too.", "Energies are from the Fermi level, and states are counted down to −12 eV, or −17 for Zr 4d and C 2p. A shell may have gaps between its marks, so its centre is a mean and needn't be a level. Weight in a distant band can pull a mark far out, and the centre too.", "Densities of states are of both spins, and are converged to about 5%, except beside narrow peaks and in dips. Those at the Fermi level are averaged over about 0.1 eV, so beside a steep edge they take in its tail.", "The rest of the states lies in shells that aren't named, such as most elements' outer s, or in no orbital, as between the atoms. Most metals' empty p shells aren't projected on, so their neighbours' counts and shares take in part of that weight.", "The remaining notes are on the crystal's structure and ground state.", "r²SCAN puts the magnetic metals Cr, Fe and Co too low in energy beside many of their compounds, so one that has been made can seem unstable, most of all where that element is among its competing phases.", "r²SCAN can give a metal moments that are too large, or that the real one lacks, and can choose the wrong order."], "values": {"filled_shells": {"Zr 4d": {"electrons_per_atom": 3.2, "centre_eV": -3.13, "lower_mark_eV": -5.2, "upper_mark_eV": -1.4}, "Co 3d": {"electrons_per_atom": 7.9, "centre_eV": -2.13, "lower_mark_eV": -4.0, "upper_mark_eV": -0.9}, "C 2p": {"electrons_per_atom": 3.4, "centre_eV": -6.12, "lower_mark_eV": -7.1, "upper_mark_eV": -2.9}}, "states_at_the_fermi_level_per_eV_per_atom": 0.29, "mean_states_per_eV_per_atom_in_ranges_from_the_fermi_level": {"−1.5 to 0 eV": 1.28, "−0.3 to 0 eV": 0.29, "0 to 0.3 eV": 0.5, "0 to 1.5 eV": 0.71}, "shares_at_the_fermi_level_percent": {"Co 3d": 89, "C 2p": 3, "Zr 4d": 2, "the rest": 6}, "states_at_the_fermi_level_per_eV_per_atom_of_its_element": {"Zr 4d": 0.031, "Co 3d": 0.39, "C 2p": 0.069}}, "structure": {"cell": {"a": 7.478}, "sites": [["Zr", "8c", 0.25, 0.25, 0.25], ["Co", "24e", 0.2541, 0, 0], ["C", "4a", 0, 0, 0]], "relaxed_in": "r²SCAN", "starting_structure": "a calculated one, made by putting other elements into a structure from the Materials Project or the Crystallography Open Database and relaxing it with the learned potential PET-OMat"}, "ground_state": {"method": "r²SCAN", "program": "our DFT code", "energy_above_hull_meV_per_atom": 175, "magnetic_order": "ferromagnetic"}, "notes_on_the_results": {"notes": ["Within 1.5 eV of the Fermi level the density of states, per eV and atom and averaged over about 0.1 eV, is highest (2.82) at −1.45 eV. It stays above half of that from −2.12 to −0.78 eV, which reaches beyond those 1.5 eV. Within 1.5 eV of the Fermi level it is lowest (0.19) at +0.75 eV."]}, "run_times": {"this_property": ["Our DFT code, r²SCAN single point with density of states (9 atoms, 8×8×8 k-mesh, 15×15×15 k-mesh for the density of states, spin-polarised): 17 s on 16 vCPUs (AMD EPYC)."]}}